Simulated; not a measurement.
{"material": "amorphous Zr₀.₆Ta₀.₄O₂.₂ on GaP", "family": "amorphous insulators on silicon, germanium and other cubic channels", "design": {"channel": "GaP", "host": "Zr", "guest": "Ta", "share": 0.4, "nitrogen": 0}, "what": "one periodic stack of amorphous Zr₀.₆Ta₀.₄O₂.₂ and GaP(001), with two interfaces", "formula": "Ga48Ta14Zr21O89P40", "method": "A stack is periodic, with two abrupt interfaces on GaP(001), and has no native oxide, interlayer, hydrogen or fixed charge. Both of the channel's faces end in Ga. The insulator has just enough extra anions to take the electrons of the faces' cut bonds. The insulator was melted and quenched between the faces by the learned potential PET-MAD, with every mass set to 25 u, under restraints that keep the channel whole, its back bonds free of anions, the anions apart and the film unpolarised. Then r²SCAN relaxed it for up to about eight steps at one k-point, with the channel's inner planes held, and lined up the two sides by the potentials at their atoms. The insulator's edges are medians over 6 cells of the glass alone, which PET-MAD quenched and r²SCAN relaxed. They are from PBE0 with 1/ε∞ of exact exchange, in one snapshot of PET-MAD's zero-point and 300 K vibrations. The channel's edges are HSE06's at r²SCAN's lattice, with the valence edge raised as spin–orbit coupling raises r²SCAN's. The code is our DFT code, but for the channel's lattice and spin–orbit shift and the glass's ε∞, which are VASP's.", "check_against_measurements": {"summary": "This method failed its check, against internal photoemission from one group on 12 channels and photoemission from seven groups on silicon. Between channels, a change in the insulator's conduction edge over the channel's valence edge was 0.68 eV off (root mean square), where 0.5 was allowed and predicting no change gives 0.70. A change of insulator was 0.69 eV off for electrons, against 0.64, and 0.87 for holes, against 0.92. Without silica, both were about twice as far off as predicting no change. Against internal photoemission, the conduction edges of insulators other than silica lay 0.5 eV too low on silicon, on average, and 0.5 eV too high on germanium. Barriers for holes were 0.7 eV too high on average, and Al₂O₃'s and HfO₂'s on silicon 0.9 to 2.3 eV too high. Nine of the alloy channels weren't compared, SiGe among them. The channel's gap, which the barrier for electrons subtracts, is unchecked, as are the density, the permittivity and the bonds.", "properties": {}}, "caveats": ["The potential feels no long-range field, and it sets where the ions near the interface end up, and so the interface's dipole. Melting eight pairs again in r²SCAN moved their mean barriers by up to 0.7 eV, and the standard errors leave that out.", "A stack has a gap if r²SCAN gives it over 0.3 eV at its one k-point. The others are averaged in, and the mean is unsound if they are the majority.", "By our own rule, a cell is partly crystallised if its cations' strongest Bragg peak is over half a perfect crystal's. Glassy ones have 0.15 to 0.4 of it, and some lie between.", "The hybrid's gaps of these glasses can miss those of real films by about 2 eV either way. Silica's is 9.9 eV against a measured 8.9 (Afanas'ev and Stesmans, 2000)."], "this_stack": {"electron_barrier_ev": 1.068, "hole_barrier_ev": 2.182, "r2scan_gap_at_one_k_point_ev": 2.289}, "mean_of_all_stacks": {"electron_barrier_ev": 0.908, "hole_barrier_ev": 2.342, "percent_with_a_gap": 100.0}, "partly_crystallised": false, "strongest_bragg_peak_of_the_cations": 0.256, "mean_atom_of_the_channel_faces": {"bonds_to_insulator_anions": 1.938, "bonds_to_insulator_cations": 0.0, "bonds_along_the_face": 0.0, "share_with_under_four_bonds": 0.062}, "largest_force_left_ev_angstrom": 0.19, "quench_ps": 13.8, "structure_from_learned_potential": {"lattice_angstrom": [[10.9, 0.0, 0.0], [0.0, 10.9, 0.0], [0.0, 0.0, 30.102]], "sites_fractional": [["Ga", 0.0342, 0.0189, 0.4542], ["Ga", 0.2511, 0.2495, 0.4468], ["Ga", 0.996, 0.516, 0.4518], ["Ga", 0.2183, 0.7126, 0.4457], ["Ga", 0.4899, 0.9989, 0.4518], ["Ga", 0.7976, 0.2681, 0.4588], ["Ga", 0.5534, 0.5, 0.466], ["Ga", 0.758, 0.7422, 0.4518], ["P", 0.1252, 0.3848, 0.4086], ["P", 0.3734, 0.1202, 0.4041], ["P", 0.1303, 0.875, 0.4069], ["P", 0.3897, 0.6123, 0.4163], ["P", 0.6384, 0.366, 0.4123], ["P", 0.8894, 0.1254, 0.4101], ["P", 0.628, 0.8765, 0.411], ["P", 0.8743, 0.6262, 0.4026], ["Ga", 0.0043, 0.2538, 0.3627], ["Ga", 0.2507, 0.9977, 0.36], ["Ga", 0.0003, 0.7528, 0.3611], ["Ga", 0.2567, 0.5022, 0.3639], ["Ga", 0.5043, 0.2515, 0.3638], ["Ga", 0.7529, 0.0021, 0.3646], ["Ga", 0.5001, 0.7497, 0.3656], ["Ga", 0.7478, 0.4958, 0.3623], ["P", 0.125, 0.125, 0.3168], ["P", 0.375, 0.375, 0.3168], ["P", 0.125, 0.625, 0.3168], ["P", 0.375, 0.875, 0.3168], ["P", 0.625, 0.125, 0.3168], ["P", 0.875, 0.375, 0.3168], ["P", 0.625, 0.625, 0.3168], ["P", 0.875, 0.875, 0.3168], ["Ga", 0.0, 0.0, 0.2716], ["Ga", 0.25, 0.25, 0.2716], ["Ga", 0.0, 0.5, 0.2716], ["Ga", 0.25, 0.75, 0.2716], ["Ga", 0.5, 0.0, 0.2716], ["Ga", 0.75, 0.25, 0.2716], ["Ga", 0.5, 0.5, 0.2716], ["Ga", 0.75, 0.75, 0.2716], ["P", 0.125, 0.375, 0.2263], ["P", 0.375, 0.125, 0.2263], ["P", 0.125, 0.875, 0.2263], ["P", 0.375, 0.625, 0.2263], ["P", 0.625, 0.375, 0.2263], ["P", 0.875, 0.125, 0.2263], ["P", 0.625, 0.875, 0.2263], ["P", 0.875, 0.625, 0.2263], ["Ga", 0.0, 0.25, 0.1811], ["Ga", 0.25, 0.0, 0.1811], ["Ga", 0.0, 0.75, 0.1811], ["Ga", 0.25, 0.5, 0.1811], ["Ga", 0.5, 0.25, 0.1811], ["Ga", 0.75, 0.0, 0.1811], ["Ga", 0.5, 0.75, 0.1811], ["Ga", 0.75, 0.5, 0.1811], ["P", 0.125, 0.125, 0.1358], ["P", 0.375, 0.375, 0.1358], ["P", 0.125, 0.625, 0.1358], ["P", 0.375, 0.875, 0.1358], ["P", 0.625, 0.125, 0.1358], ["P", 0.875, 0.375, 0.1358], ["P", 0.625, 0.625, 0.1358], ["P", 0.875, 0.875, 0.1358], ["Ga", 0.9968, 0.0078, 0.0916], ["Ga", 0.246, 0.2482, 0.088], ["Ga", 0.9987, 0.4997, 0.0882], ["Ga", 0.2485, 0.7495, 0.0918], ["Ga", 0.4991, 0.0021, 0.0892], ["Ga", 0.7423, 0.2571, 0.0914], ["Ga", 0.4992, 0.5047, 0.09], ["Ga", 0.7468, 0.7475, 0.0898], ["P", 0.1106, 0.3653, 0.0413], ["P", 0.3772, 0.128, 0.0409], ["P", 0.1236, 0.8798, 0.0484], ["P", 0.3702, 0.6266, 0.046], ["P", 0.6246, 0.3833, 0.0426], ["P", 0.8672, 0.1347, 0.0487], ["P", 0.6197, 0.8693, 0.0452], ["P", 0.8665, 0.6218, 0.0402], ["Ga", 0.9587, 0.2588, 0.9934], ["Ga", 0.2661, 0.9783, 0.0012], ["Ga", 0.973, 0.779, 0.0064], ["Ga", 0.2552, 0.4848, 0.0048], ["Ga", 0.4857, 0.279, 0.9973], ["Ga", 0.751, 0.0002, 0.0069], ["Ga", 0.4784, 0.7632, 0.9988], ["Ga", 0.7587, 0.4808, 0.9907], ["O", 0.051, 0.9607, 0.512], ["O", 0.0421, 0.788, 0.9499], ["O", 0.0985, 0.3531, 0.6546], ["O", 0.5196, 0.5247, 0.6526], ["O", 0.2609, 0.2087, 0.7398], ["O", 0.5238, 0.9318, 0.8907], ["Zr", 0.5505, 0.3507, 0.8076], ["Ta", 0.6464, 0.0516, 0.6798], ["O", 0.4074, 0.7265, 0.7327], ["O", 0.0536, 0.5178, 0.7289], ["O", 0.7522, 0.0259, 0.8699], ["O", 0.3211, 0.1302, 0.5416], ["O", 0.6199, 0.8964, 0.544], ["O", 0.3727, 0.8746, 0.9716], ["Zr", 0.3683, 0.3146, 0.9063], ["O", 0.7043, 0.5227, 0.9349], ["Zr", 0.5733, 0.6209, 0.8938], ["Zr", 0.7533, 0.7636, 0.7374], ["O", 0.5469, 0.1002, 0.4971], ["O", 0.352, 0.3732, 0.9756], ["O", 0.8729, 0.831, 0.4827], ["O", 0.1344, 0.1546, 0.4771], ["O", 0.1609, 0.0081, 0.5997], ["Ta", 0.4151, 0.8933, 0.7148], ["O", 0.1823, 0.7052, 0.7969], ["O", 0.7438, 0.2775, 0.7847], ["O", 0.6213, 0.2281, 0.681], ["Zr", 0.3089, 0.134, 0.7987], ["Ta", 0.2529, 0.3655, 0.6188], ["O", 0.6377, 0.2227, 0.8562], ["O", 0.665, 0.071, 0.9639], ["O", 0.1399, 0.7722, 0.5616], ["O", 0.3573, 0.97, 0.764], ["Zr", 0.4359, 0.253, 0.7097], ["O", 0.9582, 0.7736, 0.826], ["O", 0.4829, 0.191, 0.7729], ["Zr", 0.6984, 0.0719, 0.5519], ["O", 0.4661, 0.0615, 0.6873], ["O", 0.7805, 0.1726, 0.5083], ["Ta", 0.0152, 0.976, 0.9369], ["O", 0.6302, 0.6322, 0.7174], ["O", 0.8994, 0.8675, 0.5794], ["O", 0.4569, 0.6537, 0.5415], ["O", 0.8654, 0.3702, 0.9623], ["O", 0.7175, 0.8509, 0.7962], ["O", 0.8753, 0.4142, 0.4816], ["O", 0.6716, 0.5628, 0.5889], ["O", 0.2603, 0.9859, 0.8438], ["Ta", 0.0937, 0.3494, 0.8463], ["O", 0.0011, 0.0359, 0.6747], ["O", 0.5831, 0.189, 0.5742], ["O", 0.8743, 0.4037, 0.5807], ["O", 0.1805, 0.3216, 0.8992], ["Zr", 0.7043, 0.578, 0.6574], ["O", 0.8854, 0.9167, 0.9805], ["Ta", 0.9782, 0.7914, 0.5328], ["O", 0.5297, 0.6822, 0.9509], ["Zr", 0.8245, 0.449, 0.889], ["Zr", 0.0171, 0.5928, 0.7873], ["O", 0.8564, 0.6374, 0.7625], ["O", 0.3987, 0.8794, 0.485], ["O", 0.3805, 0.3125, 0.4797], ["Zr", 0.3228, 0.6028, 0.8345], ["O", 0.9563, 0.1486, 0.5743], ["O", 0.3035, 0.5282, 0.614], ["O", 0.7754, 0.0896, 0.7193], ["Zr", 0.1376, 0.3607, 0.727], ["O", 0.9842, 0.9502, 0.8773], ["O", 0.9751, 0.2353, 0.7352], ["O", 0.5608, 0.3888, 0.7384], ["O", 0.7262, 0.0078, 0.6272], ["O", 0.7301, 0.7477, 0.8793], ["O", 0.4254, 0.4888, 0.884], ["O", 0.0941, 0.6429, 0.4779], ["O", 0.2992, 0.871, 0.6694], ["O", 0.1827, 0.5771, 0.9611], ["O", 0.1651, 0.4282, 0.7946], ["O", 0.6768, 0.6171, 0.4838], ["O", 0.6741, 0.4773, 0.8509], ["Zr", 0.35, 0.9233, 0.9001], ["O", 0.4379, 0.5142, 0.7925], ["Ta", 0.8097, 0.8627, 0.8467], ["O", 0.1855, 0.9948, 0.9453], ["O", 0.3739, 0.8622, 0.5866], ["Ta", 0.2039, 0.8532, 0.6144], ["Ta", 0.9654, 0.288, 0.6106], ["O", 0.9831, 0.1377, 0.9513], ["Zr", 0.1246, 0.8681, 0.8224], ["O", 0.3189, 0.425, 0.7087], ["Ta", 0.965, 0.0493, 0.7352], ["Zr", 0.5842, 0.098, 0.9079], ["Zr", 0.9103, 0.8843, 0.649], ["Ta", 0.799, 0.1728, 0.8324], ["O", 0.3915, 0.354, 0.5723], ["O", 0.9505, 0.4671, 0.8325], ["O", 0.9098, 0.2699, 0.8663], ["Zr", 0.1283, 0.1143, 0.5453], ["O", 0.4346, 0.7215, 0.8602], ["O", 0.8894, 0.8856, 0.7216], ["O", 0.0953, 0.9786, 0.7681], ["O", 0.535, 0.2713, 0.9387], ["O", 0.1351, 0.203, 0.8201], ["O", 0.8617, 0.2395, 0.6541], ["O", 0.5781, 0.4228, 0.5225], ["Ta", 0.4522, 0.2295, 0.5295], ["Zr", 0.7745, 0.5053, 0.5352], ["O", 0.3886, 0.278, 0.839], ["O", 0.1972, 0.778, 0.8838], ["Zr", 0.4827, 0.5138, 0.5845], ["O", 0.3875, 0.1122, 0.9096], ["O", 0.1414, 0.2936, 0.5751], ["Zr", 0.7807, 0.293, 0.7143], ["O", 0.9468, 0.5787, 0.9094], ["O", 0.3455, 0.2536, 0.6487], ["O", 0.8, 0.4528, 0.6857], ["O", 0.0666, 0.7955, 0.6467], ["O", 0.6019, 0.8921, 0.7084], ["Ta", 0.4669, 0.8239, 0.5384], ["O", 0.8781, 0.0553, 0.7979], ["Zr", 0.4585, 0.5505, 0.7229], ["O", 0.8987, 0.6354, 0.5377], ["O", 0.7922, 0.7403, 0.664], ["O", 0.1654, 0.5403, 0.8673], ["Ta", 0.1037, 0.6464, 0.9144]]}, "structure_after_r2scan": {"lattice_angstrom": [[10.9, 0.0, 0.0], [0.0, 10.9, 0.0], [0.0, 0.0, 30.102]], "sites_fractional": [["Ga", 0.0307, 0.0197, 0.4555], ["Ga", 0.2449, 0.2482, 0.448], ["Ga", 0.9932, 0.5153, 0.4518], ["Ga", 0.216, 0.7138, 0.4462], ["Ga", 0.4828, 0.9997, 0.4515], ["Ga", 0.7939, 0.2674, 0.4576], ["Ga", 0.5451, 0.5019, 0.4645], ["Ga", 0.7524, 0.7422, 0.4512], ["P", 0.1229, 0.3842, 0.4086], ["P", 0.369, 0.1225, 0.404], ["P", 0.1276, 0.8762, 0.4073], ["P", 0.3864, 0.6132, 0.4157], ["P", 0.6355, 0.3666, 0.412], ["P", 0.8882, 0.1253, 0.4097], ["P", 0.6239, 0.8781, 0.4109], ["P", 0.8721, 0.6272, 0.4025], ["Ga", 0.0034, 0.2528, 0.3625], ["Ga", 0.2492, 0.9968, 0.3601], ["Ga", 0.9999, 0.7528, 0.3612], ["Ga", 0.2554, 0.5013, 0.3638], ["Ga", 0.5032, 0.2514, 0.3637], ["Ga", 0.7523, 0.002, 0.3645], ["Ga", 0.4988, 0.7496, 0.3653], ["Ga", 0.7468, 0.4952, 0.3623], ["P", 0.125, 0.125, 0.3168], ["P", 0.375, 0.375, 0.3168], ["P", 0.125, 0.625, 0.3168], ["P", 0.375, 0.875, 0.3168], ["P", 0.625, 0.125, 0.3168], ["P", 0.875, 0.375, 0.3168], ["P", 0.625, 0.625, 0.3168], ["P", 0.875, 0.875, 0.3168], ["Ga", 0.0, 0.0, 0.2716], ["Ga", 0.25, 0.25, 0.2716], ["Ga", 0.0, 0.5, 0.2716], ["Ga", 0.25, 0.75, 0.2716], ["Ga", 0.5, 0.0, 0.2716], ["Ga", 0.75, 0.25, 0.2716], ["Ga", 0.5, 0.5, 0.2716], ["Ga", 0.75, 0.75, 0.2716], ["P", 0.125, 0.375, 0.2263], ["P", 0.375, 0.125, 0.2263], ["P", 0.125, 0.875, 0.2263], ["P", 0.375, 0.625, 0.2263], ["P", 0.625, 0.375, 0.2263], ["P", 0.875, 0.125, 0.2263], ["P", 0.625, 0.875, 0.2263], ["P", 0.875, 0.625, 0.2263], ["Ga", 0.0, 0.25, 0.1811], ["Ga", 0.25, 0.0, 0.1811], ["Ga", 0.0, 0.75, 0.1811], ["Ga", 0.25, 0.5, 0.1811], ["Ga", 0.5, 0.25, 0.1811], ["Ga", 0.75, 0.0, 0.1811], ["Ga", 0.5, 0.75, 0.1811], ["Ga", 0.75, 0.5, 0.1811], ["P", 0.125, 0.125, 0.1358], ["P", 0.375, 0.375, 0.1358], ["P", 0.125, 0.625, 0.1358], ["P", 0.375, 0.875, 0.1358], ["P", 0.625, 0.125, 0.1358], ["P", 0.875, 0.375, 0.1358], ["P", 0.625, 0.625, 0.1358], ["P", 0.875, 0.875, 0.1358], ["Ga", 0.9964, 0.0069, 0.0917], ["Ga", 0.2475, 0.2486, 0.0882], ["Ga", 0.0006, 0.499, 0.0879], ["Ga", 0.251, 0.7472, 0.0916], ["Ga", 0.5008, 0.999, 0.0885], ["Ga", 0.7433, 0.256, 0.0913], ["Ga", 0.5, 0.5046, 0.0897], ["Ga", 0.7467, 0.7475, 0.0891], ["P", 0.1156, 0.3657, 0.0404], ["P", 0.3782, 0.128, 0.041], ["P", 0.1242, 0.8778, 0.0492], ["P", 0.3734, 0.6274, 0.0445], ["P", 0.6267, 0.3832, 0.0425], ["P", 0.8666, 0.1321, 0.0479], ["P", 0.6154, 0.862, 0.0428], ["P", 0.8709, 0.6235, 0.0404], ["Ga", 0.9616, 0.2606, 0.9942], ["Ga", 0.2627, 0.9786, 0.0025], ["Ga", 0.9818, 0.7758, 0.0044], ["Ga", 0.261, 0.4849, 0.0028], ["Ga", 0.4884, 0.2772, 0.9972], ["Ga", 0.7496, 0.9937, 0.0068], ["Ga", 0.4724, 0.759, 0.9911], ["Ga", 0.7624, 0.4843, 0.9917], ["O", 0.0456, 0.9605, 0.5133], ["O", 0.0577, 0.7945, 0.949], ["O", 0.0804, 0.3458, 0.6575], ["O", 0.5079, 0.5354, 0.6466], ["O", 0.2315, 0.206, 0.7282], ["O", 0.4927, 0.932, 0.889], ["Zr", 0.5122, 0.3407, 0.8034], ["Ta", 0.6207, 0.0385, 0.6786], ["O", 0.3828, 0.7103, 0.742], ["O", 0.0234, 0.508, 0.7307], ["O", 0.7293, 0.0333, 0.8688], ["O", 0.3132, 0.1298, 0.5427], ["O", 0.6081, 0.8929, 0.5421], ["O", 0.3637, 0.8785, 0.9689], ["Zr", 0.3788, 0.3193, 0.905], ["O", 0.7157, 0.5286, 0.9358], ["Zr", 0.5838, 0.6104, 0.8878], ["Zr", 0.7334, 0.7617, 0.7377], ["O", 0.5382, 0.0987, 0.4978], ["O", 0.3605, 0.3764, 0.9727], ["O", 0.8639, 0.8364, 0.482], ["O", 0.1271, 0.1563, 0.479], ["O", 0.1534, 0.0023, 0.6005], ["Ta", 0.3926, 0.8787, 0.7169], ["O", 0.1542, 0.7326, 0.791], ["O", 0.704, 0.2882, 0.7816], ["O", 0.5893, 0.2111, 0.6724], ["Zr", 0.2665, 0.1389, 0.7908], ["Ta", 0.2433, 0.369, 0.6237], ["O", 0.5899, 0.211, 0.8503], ["O", 0.6581, 0.0487, 0.9622], ["O", 0.1256, 0.7663, 0.5619], ["O", 0.3216, 0.9613, 0.7626], ["Zr", 0.4059, 0.2406, 0.7003], ["O", 0.939, 0.7878, 0.8231], ["O", 0.4407, 0.1929, 0.7688], ["Zr", 0.6893, 0.0687, 0.5493], ["O", 0.4387, 0.0439, 0.6878], ["O", 0.7753, 0.1688, 0.5064], ["Ta", 0.0069, 0.9804, 0.937], ["O", 0.611, 0.6322, 0.7134], ["O", 0.885, 0.869, 0.579], ["O", 0.4473, 0.6544, 0.5343], ["O", 0.8783, 0.381, 0.965], ["O", 0.6959, 0.8487, 0.796], ["O", 0.8713, 0.413, 0.4807], ["O", 0.6613, 0.5665, 0.585], ["O", 0.227, 0.0204, 0.8432], ["Ta", 0.1528, 0.3896, 0.8384], ["O", 0.9738, 0.0436, 0.675], ["O", 0.5809, 0.1895, 0.5729], ["O", 0.8679, 0.4055, 0.5799], ["O", 0.1887, 0.3472, 0.8977], ["Zr", 0.6932, 0.5847, 0.6525], ["O", 0.8877, 0.9126, 0.9803], ["Ta", 0.9656, 0.7951, 0.5324], ["O", 0.511, 0.6692, 0.9435], ["Zr", 0.8461, 0.4585, 0.8918], ["Zr", 0.0042, 0.6045, 0.7853], ["O", 0.8391, 0.6391, 0.763], ["O", 0.3859, 0.8809, 0.4828], ["O", 0.3728, 0.3121, 0.4811], ["Zr", 0.3239, 0.635, 0.809], ["O", 0.9477, 0.1466, 0.5761], ["O", 0.29, 0.5305, 0.6072], ["O", 0.7408, 0.092, 0.719], ["Zr", 0.0957, 0.3454, 0.7293], ["O", 0.9682, 0.9569, 0.8773], ["O", 0.9354, 0.2397, 0.7332], ["O", 0.54, 0.3748, 0.7261], ["O", 0.7075, 0.9962, 0.6278], ["O", 0.7207, 0.7645, 0.8821], ["O", 0.4843, 0.4406, 0.8707], ["O", 0.0899, 0.6437, 0.4766], ["O", 0.2916, 0.8396, 0.6693], ["O", 0.2027, 0.5866, 0.959], ["O", 0.1992, 0.4801, 0.7852], ["O", 0.6723, 0.6145, 0.4818], ["O", 0.7234, 0.5177, 0.8519], ["Zr", 0.3217, 0.9515, 0.9001], ["O", 0.4373, 0.504, 0.7826], ["Ta", 0.7915, 0.8733, 0.8456], ["O", 0.1767, 0.0112, 0.9481], ["O", 0.3609, 0.8563, 0.5852], ["Ta", 0.1916, 0.8452, 0.6134], ["Ta", 0.9497, 0.2869, 0.6122], ["O", 0.9703, 0.1403, 0.9506], ["Zr", 0.0998, 0.8878, 0.8224], ["O", 0.3064, 0.4176, 0.6903], ["Ta", 0.9331, 0.0561, 0.7359], ["Zr", 0.5741, 0.0895, 0.9082], ["Zr", 0.895, 0.8895, 0.6486], ["Ta", 0.7593, 0.1836, 0.83], ["O", 0.3867, 0.3512, 0.575], ["O", 0.991, 0.4662, 0.8332], ["O", 0.8506, 0.2776, 0.8675], ["Zr", 0.1218, 0.1181, 0.5479], ["O", 0.4534, 0.6905, 0.8465], ["O", 0.8663, 0.8911, 0.7225], ["O", 0.0742, 0.0082, 0.7689], ["O", 0.5425, 0.2614, 0.9399], ["O", 0.1099, 0.2553, 0.8003], ["O", 0.8319, 0.2435, 0.6519], ["O", 0.567, 0.4234, 0.5207], ["Ta", 0.444, 0.2303, 0.531], ["Zr", 0.7678, 0.5045, 0.5333], ["O", 0.3302, 0.2926, 0.8321], ["O", 0.1956, 0.8069, 0.8787], ["Zr", 0.4687, 0.5169, 0.5792], ["O", 0.377, 0.1299, 0.9073], ["O", 0.1311, 0.2953, 0.5792], ["Zr", 0.7327, 0.2947, 0.7096], ["O", 0.9777, 0.5913, 0.9057], ["O", 0.3267, 0.2279, 0.6403], ["O", 0.7737, 0.4535, 0.6831], ["O", 0.0518, 0.8011, 0.6477], ["O", 0.5768, 0.8804, 0.71], ["Ta", 0.4541, 0.8245, 0.536], ["O", 0.8493, 0.0638, 0.7975], ["Zr", 0.4488, 0.5394, 0.7141], ["O", 0.8887, 0.6374, 0.5353], ["O", 0.7799, 0.744, 0.6645], ["O", 0.2114, 0.5693, 0.8626], ["Ta", 0.1303, 0.6591, 0.9116]]}, "definitions": "The barrier for holes is the channel's valence edge less the insulator's, and that for electrons is the insulator's conduction edge less the channel's. By our own rule, the glass's valence edge passes over one filled level for every 20 anions, which in oxides usually puts it 0.2 to 0.7 eV under the highest, and with nitrogen can put it further. Its conduction edge passes over up to as many empty levels that are spread over fewer than ten atoms.", "run_times": ["r²SCAN and HSE06 on the channel's crystal in our DFT code (8 atoms): 15 s on 16 vCPUs (AMD EPYC).", "melt, quench and vibrations of the glass with PET-MAD, 6 runs (96 atoms): 2,016 to 2,925 s each on 4 vCPUs (AMD EPYC).", "r²SCAN relaxation of the glass in our DFT code, 6 runs (96 atoms): 234 to 653 s each on 16 vCPUs (AMD EPYC, Intel Xeon).", "levels of the glass in our DFT code, once with HSE06 and twice with dielectric-dependent PBE0, 6 runs (96 atoms): 194 to 673 s each on 16 vCPUs (AMD EPYC, Intel Xeon).", "melt and quench of the insulator on the channel with PET-MAD, 10 runs (212 atoms): 837 to 1,239 s each on 16 vCPUs (AMD EPYC).", "r²SCAN relaxation of the stack in our DFT code, 10 runs (212 atoms): 173 to 340 s each on 16 vCPUs (AMD EPYC, Intel Xeon)."]}